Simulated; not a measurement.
{"formula": "NbO2", "space_group": "I4_1/a", "property": "the elastic constants, and the bulk, shear and Young's moduli", "method": {"name": "small strains, starting from the crystal as relaxed in PBE", "program": "our DFT code", "run_in": "PBE", "as_run": ["Our DFT code strained the relaxed crystal, in PBE."], "in_general": "The cell is strained slightly along each independent direction, its atoms are relaxed, and the elastic constants are read from the stresses, in the ground state's own method and magnetic order. The moduli are Hill's means for a dense polycrystal at 0 K. They say how a perfect crystal gives at first, and nothing of when it yields or breaks. Our DFT code, VASP or ABINIT gives the forces and stresses, and our own scripts fit the constants to them. Outside our DFT code they also relax the atoms, and they correct VASP's stress for its cutoff."}, "notes": ["Our DFT code strained the relaxed crystal, in PBE."], "values": {"bulk_modulus_in_GPa": 212, "shear_modulus_in_GPa": 82, "Young's_modulus_in_GPa": 218}, "structure": {"origin_choice": 2, "cell": {"a": 13.785, "c": 6.044}, "sites": [["Nb", "16f", 0.1136, 0.124, 0.4741], ["Nb", "16f", 0.125, 0.3839, 0.2199], ["O", "16f", 0.0133, 0.374, -0.0137], ["O", "16f", 0.0262, 0.376, 0.5047], ["O", "16f", 0.1249, 0.0231, 0.7482], ["O", "16f", 0.1253, 0.0134, 0.2578]], "relaxed_in": "PBE", "starting_structure": "a measured one from the Crystallography Open Database"}, "notes_on_the_results": {"notes": ["Elastic constants in GPa (atoms relaxed under strains of about 1%, x along a and y in the plane of a and b): C₁₁ = 341, C₁₂ = 121, C₁₃ = 159, C₃₃ = 352, C₄₄ = 84.0, C₆₆ = 54.6, C₁₆ = −0.3.", "A polycrystal, by Hill's mean: bulk modulus 212 GPa, shear modulus 82.0 GPa, Young's modulus 218 GPa, Poisson's ratio 0.33."]}, "run_times": {"this_calculation": ["Our DFT code, PBE relaxation in a fixed cell for the elastic constants, 4 runs (48 atoms, 8×8×8 k-mesh): from 14 min (9 steps) to 38 min (7 steps) on 16 vCPUs (Intel Xeon), summing to 1.8 h."]}}